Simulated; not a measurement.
{"formula": "TbRuAsO", "space_group": "P4/nmm", "property": "Bader charges", "method": {"name": "r²SCAN, with Bader's analysis of the density", "program": "our DFT code", "known_error": "In our tests on ten compounds of lanthanides with 4f in the core, our DFT code's charge on the lanthanide was 0.03 to 0.08 e higher than VASP's, and no other element's differed by more."}, "notes": ["A Bader charge is not an oxidation state: in a salt it's usually smaller, and in an alloy it also counts how the atoms share the space.", "Our own script averages the atoms' charges, and gives any maximum of the density on a bond between two like atoms of a non-metal or metalloid to those atoms.", "Electrons between the atoms, as in an electride, count as an atom's unless the density has a maximum there.", "The remaining notes are on the crystal's structure and ground state.", "Tb is calculated as trivalent, with its 4f electrons held in the core, so their moment and levels are left out. Its PAW file is pslibrary's, regenerated with an added f projector that was set by agreement with VASP."], "values": {"mean_charges_e": {"Tb": 2.08, "Ru": -0.23, "As": -0.45, "O": -1.4}, "mean_basin_volumes_Å3": {"Tb": 14.9, "Ru": 17.7, "As": 20.4, "O": 12.6}}, "structure": {"origin_choice": 2, "cell": {"a": 4.026, "c": 8.097}, "sites": [["Tb", "2c", 0.25, 0.25, 0.3695], ["Ru", "2a", 0.75, 0.25, 0], ["As", "2c", 0.25, 0.25, 0.8359], ["O", "2b", 0.75, 0.25, 0.5]], "relaxed_in": "r²SCAN", "starting_structure": "a measured one from the Crystallography Open Database"}, "ground_state": {"method": "r²SCAN", "program": "our DFT code", "energy_above_hull_meV_per_atom": 0, "magnetic_order_without_4f_moments": "none"}, "run_times": {"this_property": ["Our DFT code, r²SCAN single point with Bader charges (8 atoms, 648 k-points): 24 s on 4 vCPUs (AMD EPYC)."]}}